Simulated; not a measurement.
{"formula": "Hf2ZrIr", "space_group": "P4/mmm", "property": "electric field gradients and quadrupole couplings", "method": {"name": "r²SCAN", "program": "dft", "known_error": "These runs use's own PAW data, which differ from the ground state's."}, "notes": ["The gradients are for atoms at rest. Vzz is the tensor's principal value of largest size. A coupling is the size of eQVzz/h, for the isotope's tabulated quadrupole moment Q (Stone, IAEA, INDC(NDS)-0833, 2021).", "Spin–orbit coupling is left out, which can move the gradients at and beside Hf and Ir. In our tests it moved some heavy elements' by next to nothing, and Bi's in Bi₂Se₃ by over half."], "caution": "Some of these results are doubtful; see the notes after them.", "values": {"sites": {"Hf": {"Vzz_1e21_V_per_m2": 4.64, "asymmetry": 0.0, "isotope": "177Hf", "quadrupole_coupling_size_MHz": 378, "highest_NQR_line_MHz": 81.0}, "Zr": {"Vzz_1e21_V_per_m2": 4.69, "asymmetry": 0.0, "isotope": "91Zr", "quadrupole_coupling_size_MHz": 20.0, "highest_NQR_line_MHz": 5.99}, "Ir": {"Vzz_1e21_V_per_m2": -12.4, "asymmetry": 0.0, "Vzz_axis": "along c", "isotope": "191Ir", "quadrupole_coupling_size_MHz": 245, "highest_NQR_line_MHz": 123}}}, "structure": {"cell": {"a": 3.291, "c": 7.331}, "sites": [["Hf", "2g", 0, 0, 0.2825], ["Zr", "1c", 0.5, 0.5, 0], ["Ir", "1d", 0.5, 0.5, 0.5]], "relaxed_in": "r²SCAN", "starting_structure": "a calculated one from the Alexandria database"}, "ground_state": {"method": "r²SCAN", "program": "dft", "energy_above_hull_meV_per_atom": 105, "magnetic_order": "none"}, "notes_on_the_results": {"notes": ["By Löwdin's projections in the DFT code, Ir's d orbitals hold 8.00 electrons, and dxy + dx²−y² − (dxz + dyz)/2 − dz² is +0.11, with z along the axis of Vzz. These counts move charge from anions to cations, so they compare only between sites with like neighbours, and to about 0.03 electron. A positive imbalance makes Vzz more positive, but uneven p orbitals, which aren't counted, often outweigh it.", "The gradient at Ir is less sure than the known error says.", "At Hf and Zr, a coarser mesh of k-points may change the gradient by up to a quarter, or by 0.04 × 10²¹ V/m² where it is small."]}, "run_times": {"this_property": ["r²SCAN single point with electric field gradients (4 atoms, 12,500 k-points): 2.0 min on 4 vCPUs (Intel Xeon).", "r²SCAN single point with electric field gradients on a coarser k-mesh as a check (4 atoms, 5,054 k-points): 98 s on 4 vCPUs (Intel Xeon).", "r²SCAN single point (4 atoms, 2,700 k-points): 15 s on 4 vCPUs (AMD EPYC).", "Together these used 15 vCPU-minutes."]}}